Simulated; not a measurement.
{"formula": "MnSeO4", "space_group": "Pnma", "property": "electric field gradients and quadrupole couplings", "method": {"name": "r²SCAN+U (U = 1.7 eV on Mn)", "program": "dft", "known_error": "In our tests on 74 crystals, none a known magnet or with a U, 83 quadrupole couplings lay typically 10% from the measured ones, but small ones can be far off, and in four salts with nearly degenerate d orbitals Fe's Mössbauer splittings were mostly 1.6 to 3 times too large."}, "notes": ["The gradients are for atoms at rest. Vzz is the tensor's principal value of largest size. A coupling is the size of eQVzz/h, for the isotope's tabulated quadrupole moment Q (Stone, IAEA, INDC(NDS)-0833, 2021). A site's number counts its element's sites in the structure's order.", "The gradients are those of the magnetic state, whose order, uneven filling of the orbitals or slight distortion can give a site a gradient or an asymmetry that the structure's symmetry forbids. Where it makes a site's atoms differ, the largest is given. An NQR line leaves out the hyperfine field of that order, which would split it.", "The remaining notes are on the crystal's structure and ground state.", "In our tests on oxides of divalent Mn or Ni, the gap in r²SCAN with a U was mostly too narrow, by up to 1.8 eV.", "r²SCAN+U can choose the wrong magnetic order, or give one to a crystal that really has none."], "caution": "Some of these results are doubtful; see the notes after them.", "structure": {"cell": {"a": 9.292, "b": 7.007, "c": 4.998}, "sites": [["Mn", "4a", 0, 0, 0], ["Se", "4c", 0.181, 0.25, 0.4815], ["O", "4c", 0.1236, 0.25, 0.7954], ["O", "4c", 0.3603, 0.25, 0.4575], ["O", "8d", 0.1263, 0.0541, 0.3363]], "relaxed_in": "r²SCAN+U (U = 1.7 eV on Mn)", "starting_structure": "a measured one from the Crystallography Open Database"}, "values": {"sites": {"Mn": {"Vzz_1e21_V_per_m2": 5.19, "asymmetry": 0.94, "Vzz_axis": "at 86° to its shortest bond (to O)", "isotope": "55Mn", "quadrupole_coupling_size_MHz": 41.4, "highest_NQR_line_MHz": 11.1}, "Se": {"Vzz_1e21_V_per_m2": 1.89, "asymmetry": 0.17}, "O1": {"Vzz_1e21_V_per_m2": 17.8, "asymmetry": 0.19, "isotope": "17O", "quadrupole_coupling_size_MHz": 11.0, "highest_NQR_line_MHz": 3.28}, "O2": {"Vzz_1e21_V_per_m2": 17.3, "asymmetry": 0.27, "isotope": "17O", "quadrupole_coupling_size_MHz": 10.7, "highest_NQR_line_MHz": 3.16}, "O3": {"Vzz_1e21_V_per_m2": 17.6, "asymmetry": 0.2, "isotope": "17O", "quadrupole_coupling_size_MHz": 10.9, "highest_NQR_line_MHz": 3.24}}}, "ground_state": {"method": "r²SCAN+U", "program": "dft", "energy_above_hull_meV_per_atom": 61, "magnetic_order": "antiferromagnetic"}, "notes_on_the_results": {"notes": ["By Löwdin's projections, Mn's d orbitals hold 5.18 electrons, and dxy + dx²−y² − (dxz + dyz)/2 − dz² is +0.02, with z along the axis of Vzz. These counts move charge from anions to cations, so they compare only between sites with like neighbours, and to about 0.03 electron. A positive imbalance makes Vzz more positive, but uneven p orbitals, which aren't counted, often outweigh it.", "Where the asymmetry is near 1, Vzz's sign and axis say little."]}, "run_times": {"this_property": ["r²SCAN+U single point with electric field gradients (24 atoms, 120 k-points, spin-polarised): 32 s on 16 vCPUs (AMD EPYC).", "r²SCAN+U single point (24 atoms, 120 k-points, spin-polarised): 39 s on 16 vCPUs (AMD EPYC).", "Together these used 19 vCPU-minutes."]}}